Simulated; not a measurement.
{"material": "amorphous SiO₂/largely crystalline HfO₂ with an oxide layer of 50% La and 50% U", "family": "dipole layers between amorphous silica and largely crystalline hafnia", "design": {"dopant": "U", "codopant": "La", "share": 50}, "added_cations_1e14_per_cm2": {"La": 3.63, "U": 3.63}, "method": "Learned potentials made this structure. NEP89 quenched the two films, and PET-MAD relaxed them, and then, with every mass set to 25 u, melted the middle of the stack at 5000 K, held it at 3200 K for 4.5 ps, cooled it to 1400 K in 9 ps and then to 100 K, and relaxed it. r²SCAN at 500 eV (PAW, Γ point, dipole correction) then relaxed it for up to 12 steps, towards 0.12 eV/Å. Atoms tagged 0 stayed where the potentials put them, and those tagged 2 moved as one body. The undoped stacks' and crystalline oxides' values were calculated beforehand in the DFT code, with the same PAW files. A threshold shift is the vacuum step of a blank, which is the same stack with a layer of HfO₂, less this stack's.", "check_against_measurements": "This method missed its check: for six elements, differences between mean shifts were 0.32 V off, where 0.25 was allowed and predicting no change gives 0.44. That supports a large change's direction, and not its size. The other quantities are unchecked. No measured shift was compared for U.", "limits": "There is no silicon channel, gate metal or fixed charge, and the layer was put at the interface by hand. The potentials have no explicit long-range electrostatics. PET-MAD's energies favour large dipoles more than r²SCAN's do, so it probably exaggerates differences between layers. The slab's free faces can set its gap. The melt's height is fixed by an assumed volume for each oxide, which the added thickness mostly repeats.", "note": "This is one small glass. Its step scatters from glass to glass by 0.6 to 1.2 V, depending on the layer, so only the mean of many is a prediction. A state's shares are as the DFT code divides it among the atoms, and another division would give other shares.", "zero_of_the_shifts": "The blank only adds HfO₂ to HfO₂, which should shift nothing, yet its vacuum step lies 0.26 ± 0.05 V from that of the stack with no layer, for an unknown cause. So the zero of these shifts is unsure by about that much, and those from the blank were mostly more negative than the measured ones.", "threshold_shift_of_all_cells_V": {"mean": -0.339, "standard_error": 0.064, "cells": 125, "mean_from_the_stack_with_no_layer": -0.081}, "r2SCAN": {"vacuum_step_hafnia_less_silica_eV": -1.069, "slab_gap_eV": 2.028, "highest_filled_state_shares": {"O": 0.83, "Si": 0.0, "Hf": 0.02, "La": 0.01, "U": 0.14}, "lowest_empty_state_shares": {"O": 0.1, "Si": 0.0, "Hf": 0.01, "La": 0.0, "U": 0.89}, "threshold_shift_V": 0.152, "largest_force_left_eV_per_angstrom": 0.108, "dopants": {"La": {"effective_coordination_number": 5.14, "oxygen_bond_angstrom": 2.397, "share_of_its_oxygens_on_Si": 0.58, "share_of_its_oxygens_on_Hf": 0.21}, "U": {"effective_coordination_number": 5.23, "oxygen_bond_angstrom": 2.068, "share_of_its_oxygens_on_Si": 0.1, "share_of_its_oxygens_on_Hf": 0.67}}, "Si_O_Si_bridges": 43, "oxygens_on_one_Si": 10, "O_O_bonds": 0}, "structure_from_the_learned_potentials": {"cell_angstrom": [10.5, 10.5, 31.0], "elements": "O O O O O O O O O O Si O O Si O Si O Si Si Si O O Si O Si Si O O O O O O O O O Si Si Si Si O O O O Si Si Si Si O O O O O O Si O Si Si Si O Si Si O O O Si O O O O O O O O O Hf O O Hf O O O O Hf Hf O Hf Hf O O O O O O O Hf Hf Hf O O O Hf O O O O Hf O O O O O Hf Hf O O O O Hf O O O Hf Hf O O Hf Hf O O O Hf O Hf O O Hf Hf O Hf O Hf O O O O O O O O La O O O U O La O La U O U O O O O O La U O O", "tags": "11111101011001100110110011000111111010000000110010101101010001010100000021221212222211112112111112211221111222121222221121212211222221111121221111111111111111111111111111", "positions_angstrom": [[4.216, 5.824, 10.957], [6.553, 9.217, 13.265], [9.254, 10.074, 11.159], [1.238, 0.479, 10.545], [8.855, 6.821, 11.451], [10.426, 3.264, 14.232], [4.453, 9.65, 7.246], [9.912, 2.62, 21.474], [8.537, 1.467, 6.797], [8.125, 7.213, 14.035], [5.349, 9.478, 12.179], [7.376, 3.233, 5.484], [0.946, 4.693, 7.486], [3.011, 3.246, 12.942], [5.89, 10.48, 11.027], [6.876, 3.673, 9.408], [5.668, 2.308, 7.009], [5.403, 4.69, 14.25], [1.503, 2.084, 10.815], [7.638, 4.477, 6.525], [7.555, 4.705, 10.448], [6.951, 2.124, 9.939], [7.037, 1.801, 6.27], [3.736, 7.984, 9.305], [0.276, 4.107, 12.716], [10.332, 10.272, 10.021], [4.227, 7.091, 6.898], [0.634, 2.072, 7.078], [2.06, 8.692, 7.379], [0.932, 2.261, 19.24], [2.877, 7.265, 12.814], [5.223, 7.896, 11.437], [6.937, 4.341, 14.526], [0.394, 2.481, 11.957], [1.894, 4.442, 12.776], [10.15, 5.696, 7.51], [9.432, 7.073, 12.975], [1.544, 3.213, 7.815], [5.978, 0.838, 9.656], [6.539, 0.26, 5.892], [0.088, 8.867, 9.212], [5.784, 6.479, 8.875], [7.687, 3.846, 8.023], [4.573, 2.698, 8.135], [7.252, 8.525, 14.612], [4.786, 7.009, 10.022], [0.469, 8.68, 7.63], [9.09, 5.178, 6.385], [8.307, 9.678, 15.068], [5.279, 3.87, 9.05], [4.532, 3.726, 13.216], [10.352, 9.984, 6.854], [2.938, 2.356, 11.568], [1.02, 2.107, 14.809], [9.738, 0.863, 8.984], [4.229, 6.651, 12.388], [5.798, 6.813, 7.267], [9.008, 5.485, 10.526], [4.536, 1.378, 9.091], [9.944, 0.983, 7.384], [3.575, 8.362, 7.716], [0.988, 4.886, 19.843], [6.461, 5.6, 6.438], [0.645, 0.616, 14.304], [6.073, 9.755, 7.109], [5.283, 6.148, 13.474], [9.519, 5.755, 9.003], [6.605, 8.215, 6.957], [3.15, 3.108, 7.474], [6.627, 10.364, 8.525], [1.504, 2.949, 9.403], [10.481, 7.232, 7.113], [4.627, 1.312, 23.698], [2.867, 10.32, 21.939], [1.125, 8.033, 25.088], [1.122, 9.287, 23.505], [2.924, 8.034, 20.859], [6.374, 5.449, 23.988], [1.023, 2.094, 16.448], [1.127, 6.562, 23.7], [6.373, 4.074, 25.458], [8.121, 9.289, 23.505], [9.874, 5.45, 23.988], [4.627, 2.782, 25.09], [1.654, 7.008, 15.312], [1.196, 3.632, 21.456], [9.776, 1.094, 20.029], [6.312, 2.638, 21.402], [8.124, 6.565, 23.698], [0.851, 9.253, 16.761], [6.313, 2.597, 17.672], [1.128, 4.036, 23.508], [8.214, 7.624, 19.725], [6.444, 8.134, 15.947], [2.699, 6.262, 19.891], [1.22, 9.187, 21.385], [1.472, 3.654, 17.9], [2.876, 1.634, 25.515], [2.874, 4.075, 25.466], [2.918, 2.742, 21.509], [8.084, 3.704, 21.374], [9.87, 1.635, 25.515], [2.876, 6.886, 25.516], [5.491, 8.034, 18.814], [4.578, 5.52, 20.018], [6.496, 6.376, 19.972], [0.898, 10.179, 19.716], [6.374, 9.326, 25.463], [8.125, 1.317, 23.689], [4.625, 6.564, 23.696], [3.918, 9.281, 15.643], [9.872, 0.199, 23.989], [4.59, 3.837, 21.365], [6.373, 6.883, 25.515], [9.874, 6.885, 25.514], [4.631, 9.288, 23.503], [4.622, 4.037, 23.507], [2.874, 0.2, 23.988], [9.856, 5.16, 21.901], [8.148, 2.385, 19.671], [1.124, 1.312, 23.705], [4.643, 9.335, 21.402], [4.626, 8.033, 25.088], [9.859, 10.43, 21.812], [2.875, 9.326, 25.457], [8.125, 2.783, 25.084], [1.28, 0.379, 17.798], [6.421, 10.357, 21.912], [8.125, 4.041, 23.502], [6.379, 1.632, 25.512], [8.124, 8.034, 25.089], [9.873, 4.077, 25.459], [6.377, 0.197, 23.987], [2.728, 5.294, 21.771], [9.514, 7.155, 16.773], [9.793, 6.338, 20.269], [8.046, 9.028, 21.386], [9.706, 0.592, 17.999], [1.125, 2.785, 25.092], [2.805, 5.166, 18.106], [2.876, 5.447, 23.992], [9.87, 9.326, 25.46], [10.029, 7.9, 21.511], [4.611, 4.784, 15.656], [6.234, 5.404, 18.01], [10.056, 5.61, 13.503], [6.437, 5.187, 21.781], [8.181, 5.103, 19.895], [0.76, 7.264, 19.134], [8.792, 5.174, 15.587], [10.079, 4.573, 11.279], [4.829, 0.153, 19.897], [3.338, 2.884, 17.293], [1.088, 7.128, 17.075], [6.212, 7.908, 21.341], [9.199, 0.234, 13.196], [3.969, 9.855, 12.794], [2.117, 9.072, 13.969], [4.81, 4.101, 17.651], [10.305, 8.406, 13.163], [4.659, 8.978, 17.332], [3.006, 7.59, 17.896], [6.346, 10.462, 17.739], [0.257, 4.864, 16.955], [4.736, 2.968, 19.505], [3.209, 10.405, 17.88], [8.444, 9.268, 17.51], [6.31, 1.38, 19.378], [2.514, 2.423, 14.257], [8.068, 10.314, 19.855]]}, "structure_after_r2SCAN": {"cell_angstrom": [10.5, 10.5, 31.0], "elements": "O O O O O O O O O O Si O O Si O Si O Si Si Si O O Si O Si Si O O O O O O O O O Si Si Si Si O O O O Si Si Si Si O O O O O O Si O Si Si Si O Si Si O O O Si O O O O O O O O O Hf O O Hf O O O O Hf Hf O Hf Hf O O O O O O O Hf Hf Hf O O O Hf O O O O Hf O O O O O Hf Hf O O O O Hf O O O Hf Hf O O Hf Hf O O O Hf O Hf O O Hf Hf O Hf O Hf O O O O O O O O La O O O U O La O La U O U O O O O O La U O O", "tags": "11111101011001100110110011000111111010000000110010101101010001010100000021221212222211112112111112211221111222121222221121212211222221111121221111111111111111111111111111", "positions_angstrom": [[4.204, 5.779, 10.912], [6.49, 9.163, 13.227], [9.271, 10.076, 11.172], [1.256, 0.441, 10.498], [8.848, 6.796, 11.419], [10.396, 3.191, 14.163], [4.453, 9.65, 7.246], [9.874, 2.416, 21.289], [8.537, 1.467, 6.797], [8.092, 7.13, 13.968], [5.306, 9.441, 12.127], [7.376, 3.233, 5.484], [0.946, 4.693, 7.486], [2.993, 3.185, 12.87], [5.892, 10.452, 11.007], [6.876, 3.673, 9.408], [5.668, 2.308, 7.009], [5.464, 4.542, 14.1], [1.492, 2.041, 10.773], [7.638, 4.477, 6.525], [7.544, 4.698, 10.453], [6.954, 2.121, 9.933], [7.037, 1.801, 6.27], [3.736, 7.984, 9.305], [0.256, 4.061, 12.658], [10.331, 10.264, 10.014], [4.227, 7.091, 6.898], [0.634, 2.072, 7.078], [2.06, 8.692, 7.379], [0.915, 2.106, 19.096], [2.946, 7.165, 12.83], [5.228, 7.846, 11.411], [6.986, 4.1, 14.307], [0.371, 2.434, 11.902], [1.878, 4.383, 12.725], [10.15, 5.696, 7.51], [9.418, 7.01, 12.941], [1.544, 3.213, 7.815], [5.978, 0.838, 9.656], [6.539, 0.26, 5.892], [0.088, 8.867, 9.212], [5.784, 6.479, 8.875], [7.687, 3.846, 8.023], [4.573, 2.698, 8.135], [7.232, 8.447, 14.518], [4.767, 6.983, 10.003], [0.469, 8.68, 7.63], [9.09, 5.178, 6.385], [8.294, 9.599, 14.963], [5.279, 3.87, 9.05], [4.524, 3.635, 13.098], [10.352, 9.984, 6.854], [2.926, 2.286, 11.516], [0.997, 2.039, 14.701], [9.738, 0.863, 8.984], [4.287, 6.572, 12.356], [5.798, 6.813, 7.267], [9.0, 5.463, 10.507], [4.536, 1.378, 9.091], [9.944, 0.983, 7.384], [3.575, 8.362, 7.716], [0.993, 4.704, 19.646], [6.461, 5.6, 6.438], [0.6, 0.558, 14.203], [6.073, 9.755, 7.109], [5.378, 6.029, 13.384], [9.519, 5.755, 9.003], [6.605, 8.215, 6.957], [3.15, 3.108, 7.474], [6.627, 10.364, 8.525], [1.504, 2.949, 9.403], [10.481, 7.232, 7.113], [4.602, 1.094, 23.482], [2.842, 10.111, 21.718], [1.1, 7.815, 24.872], [1.097, 9.069, 23.288], [2.912, 7.824, 20.687], [6.349, 5.231, 23.771], [0.987, 1.986, 16.334], [1.102, 6.344, 23.484], [6.348, 3.856, 25.241], [8.096, 9.071, 23.289], [9.849, 5.232, 23.771], [4.602, 2.564, 24.873], [1.601, 6.856, 15.162], [1.165, 3.413, 21.242], [9.756, 0.914, 19.839], [6.276, 2.425, 21.201], [8.099, 6.347, 23.481], [0.811, 9.075, 16.592], [6.265, 2.437, 17.53], [1.103, 3.818, 23.292], [8.204, 7.429, 19.551], [6.459, 8.051, 15.87], [2.708, 6.077, 19.702], [1.199, 8.996, 21.173], [1.45, 3.522, 17.749], [2.851, 1.416, 25.299], [2.849, 3.857, 25.25], [2.887, 2.53, 21.33], [8.059, 3.513, 21.168], [9.845, 1.418, 25.299], [2.852, 6.668, 25.299], [5.532, 7.816, 18.628], [4.573, 5.272, 19.757], [6.486, 6.18, 19.756], [0.891, 10.002, 19.498], [6.349, 9.108, 25.247], [8.1, 1.099, 23.473], [4.6, 6.346, 23.48], [3.907, 8.91, 15.476], [9.847, -0.019, 23.772], [4.544, 3.631, 21.171], [6.348, 6.665, 25.298], [9.85, 6.667, 25.297], [4.606, 9.07, 23.286], [4.597, 3.819, 23.29], [2.849, -0.018, 23.771], [9.837, 4.948, 21.682], [8.104, 2.184, 19.501], [1.099, 1.094, 23.488], [4.612, 9.104, 21.191], [4.601, 7.815, 24.871], [9.851, 10.22, 21.595], [2.85, 9.108, 25.24], [8.1, 2.565, 24.868], [1.248, 0.228, 17.605], [6.385, 10.169, 21.66], [8.1, 3.823, 23.286], [6.354, 1.414, 25.296], [8.099, 7.816, 24.872], [9.848, 3.859, 25.243], [6.352, -0.021, 23.771], [2.742, 5.074, 21.562], [9.488, 6.99, 16.708], [9.784, 6.144, 20.071], [8.018, 8.82, 21.179], [9.689, 0.467, 17.807], [1.1, 2.567, 24.876], [2.774, 5.061, 17.876], [2.85, 5.229, 23.776], [9.845, 9.109, 25.244], [10.019, 7.689, 21.314], [4.705, 4.631, 15.526], [6.28, 5.214, 17.801], [10.02, 5.532, 13.461], [6.412, 4.974, 21.563], [8.182, 4.906, 19.686], [0.776, 7.086, 18.972], [8.721, 5.04, 15.512], [10.073, 4.53, 11.228], [4.758, -0.141, 19.627], [3.315, 2.77, 17.109], [1.085, 6.969, 16.921], [6.194, 7.695, 21.153], [9.082, 0.333, 13.164], [3.908, 9.827, 12.689], [2.055, 8.983, 13.841], [4.804, 3.937, 17.505], [10.304, 8.32, 13.13], [4.613, 8.847, 17.213], [3.02, 7.498, 17.826], [6.312, 10.355, 17.617], [0.253, 4.731, 16.786], [4.68, 2.708, 19.332], [3.211, 10.374, 17.51], [8.428, 9.095, 17.368], [6.261, 1.172, 19.245], [2.496, 2.365, 14.19], [8.06, 10.12, 19.655]]}, "run_times": ["melt and quench of 2 cells with the learned potential PET-MAD, 64 runs (170 atoms): 2,102 to 7,234 s each on 4 vCPUs (AMD EPYC, Intel Xeon).", "r²SCAN relaxation, 128 runs (170 atoms): 391 to 4,549 s each on 16 vCPUs (AMD EPYC, Intel Xeon).", "HSE06 single point, 4 runs (170 atoms): 601 to 2,364 s each on 16 vCPUs (AMD EPYC, Intel Xeon)."]}